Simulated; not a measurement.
{"formula": "Zr6Ni16Ge7", "space_group": "Fm-3m", "property": "plasma frequency and Fermi velocity", "method": {"name": "r²SCAN", "program": "The DFT code and BoltzTraP2 26.3.1", "known_error": "In our tests on 28 metals, its plasma frequencies missed the measured ones by 13% in the median and were mostly too high, most of all in the magnets Fe and FeSn, at 1.7 and 2.6 times the measured."}, "notes": ["BoltzTraP2 interpolated the bands from 335 irreducible k-points. The sums over the Fermi surface are at 300 K, without spin–orbit coupling. The plasma frequency is Drude's, unscreened. All electrons are taken to have one mean free path λ, which isn't calculated. Correlations that make electrons heavier are left out."], "structure": {"cell": {"a": 11.568}, "sites": [["Zr", "24e", 0.2923, 0, 0], ["Ni", "32f", 0.1187, 0.1187, 0.1187], ["Ni", "32f", 0.3306, 0.3306, 0.3306], ["Ge", "4a", 0, 0, 0], ["Ge", "24d", 0, 0.25, 0.25]], "relaxed_in": "r²SCAN", "starting_structure": "a calculated one from the Materials Project"}, "values": {"plasma_frequency_eV": 1.99, "rms_fermi_velocity_1e5_m_per_s": 1.9, "resistivity_times_mean_free_path_1e-16_ohm_m2": 26.3}, "ground_state": {"method": "r²SCAN", "program": "dft", "energy_above_hull_meV_per_atom": 0, "magnetic_order": "none"}, "notes_on_the_results": {"notes": ["On their own k-mesh, these sums have 0.56 states per eV and atom at the Fermi level."]}, "run_times": {"this_property": ["r²SCAN single point with band energies, 9 runs (29 atoms, 5×5×5 k-mesh): from 18 s (bands at 29 k-points) to 96 s (bands at 320 k-points) on 16 vCPUs (AMD EPYC), summing to 8.9 min.", "BoltzTraP2, band interpolation and Boltzmann transport, 5 runs (29 atoms, 12 bands): from 3 s (16 irreducible k-points) to 8 s (335 irreducible k-points) on 4 vCPUs, summing to 21 s.", "Together these used 2.4 vCPU-hours."]}}